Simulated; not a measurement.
{"reaction": "Ta(NtBu)H(NEtMe)2 → Ta(NtBu)(NEtMe) + HNEtMe", "what": "Reductive elimination of H–NEtMe from (tert-butylimido)bis(ethylmethylamido)hydridotantalum, in the gas", "ligands": {"NtBu": "tert-butylimido", "NEtMe": "ethylmethylamido"}, "about": "Each species is calculated as one uncharged molecule in vacuum, in its lowest form found, whatever its form in a real solid, liquid or vapour. Molecules are chosen to fill series, and some have never been made.", "series": ["Reductive elimination of H–X from Ta(NtBu)HX2, in the gas"], "method": {"program": "The DFT code, in Gaussian basis sets, with all electrons and scalar relativity (X2C).", "structures": "Shapes, conformers and spins were searched with the learned potential OrbMol-v2. The lowest few of each spin were then relaxed in PBE0-D3(BJ), which also gave the harmonic vibrations. That used x2c-TZVPPall on C and H, and the energies' basis on other atoms.", "energies": "Single points on those structures, each with a search for lower electronic states, in x2c-TZVPPall (quadruple zeta from K on) with added diffuse functions, and with no counterpoise correction. Open shells are unrestricted, and so is a singlet where that lowers it. Each species has the spin that is lowest in ωB97M-V, which is the main method. ωB97M(2) is a double hybrid. Its second-order term can fail badly for a partly filled d shell, above all in the first row.", "CCSD(T)": "On restricted Hartree–Fock orbitals, in x2c-TZVPPall, plus MP2's change on going to x2c-QZVPPall with added diffuse functions. Hf to Hg instead have cc-pwCVTZ-PP and cc-pwCVQZ-PP, with core potentials. The valence is correlated, with any shells just under it, and the rest is frozen. It isn't extrapolated to a complete basis.", "thermal_terms": "An ideal gas at 1 bar, of rigid rotors with PBE0-D3(BJ)'s unscaled harmonic vibrations. The entropy of modes under about 100 cm⁻¹ is damped by Grimme's formula. Only one conformer counts, so entropies and free energies of floppy molecules are rough. All the methods share these terms, and the spin–orbit shift.", "charges_and_bond_orders": "Intrinsic charges and spin populations come from the DFT code's own form of intrinsic atomic orbitals, and bond orders are Wiberg–Mayer indices in similar orbitals.", "spin_orbit_coupling": "Its shift is that of self-consistent two-component PBE0, in a triple-zeta basis with spin–orbit core potentials on heavy atoms. A light degenerate radical has its first-order lowering instead, and a free F, Cl or Br atom has its hydride's shift plus that lowering (an atom's from the DFT code's built-in PBE atom)."}, "check_against_measurements": "This reaction counts as unchecked, as the check had too few cases like it. On 16 measured enthalpies of reductive elimination (of H2, CH4, SiH4 or a halogen, mostly from groups 13 and 14), ωB97M-V is off by a mean of 11 kJ/mol (3.7%), and passes the marks that were set beforehand.", "check_of_the_search": "Of 139 random reactions that were searched again, with 2.5 times the effort and other random starts, 0 of 263 species and 2 of 32 saddles came out over 4 kJ/mol lower. The largest fall in a barrier was 41 kJ/mol (13%). The reaction enthalpies moved by a mean of 0.1 kJ/mol (0.04%). That leaves out 1 whose repeat hadn't ended.", "products_less_reactants": {"enthalpy_at_298_K_kJ_per_mol": {"ωB97M-V": 336.6, "PBE0-D3(BJ)": 337.4, "r²SCAN-D4": 343.3, "ωB97M(2)": 339.0, "CCSD(T)": 321.8}, "agreement": "The 5 values agree on its sign. They span 22 kJ/mol, or 6% of ωB97M-V's.", "its_parts_kJ_per_mol": {"ωB97M-V electronic energy": 331.8, "spin–orbit shift": -4.6, "PBE0-D3(BJ) zero-point energy": 10.1, "heating to 298 K": -0.8}, "PBE0-D3(BJ)_entropy_at_298_K_J_per_mol_K": 186, "ωB97M-V_Gibbs_energy_at_1_bar_kJ_per_mol": {"298 K": 281, "500 K": 242, "700 K": 203}, "D3(BJ)_dispersion's_part_of_PBE0's_value_kJ_per_mol": 22.6}, "barrier": {"path": "One step, in the reactant's spin, in which a hydrogen moves from the centre to the ligand, which leaves. No other mechanism was searched, and one may be faster.", "search": "It's the lowest found in 48 tries with the learned potential OrbMol-v2, refined in PBE0-D3(BJ). Only the potential's own saddle, which lies close by, was followed downhill to both sides.", "check_against_measurements": "This reaction counts as unchecked, as the check had too few cases like it. A check on 9 measured activation energies (of β-hydride elimination from alkyls of B, Al and Ga, and of the decay of SiH4, Si2H6 and GeH4) missed its marks, as only 5 gave a saddle in PBE0. With ωB97M-V added for such saddles, 9 of the same cases give one, and ωB97M-V is off by a mean of 10 kJ/mol (6.3%), and most on Si2H6, whose saddle lies under its products. Its changes between like molecules are 83% off, and too few are clear for a verdict.", "notes": ["In enthalpy the saddle lies below the separate products, so parting those takes more than this barrier."], "from_the_separate_reactants_to_the_saddle_without_tunnelling": {"enthalpy_at_298_K_kJ_per_mol": {"ωB97M-V": 246.4, "PBE0-D3(BJ)": 238.6, "r²SCAN-D4": 237.2, "ωB97M(2)": 238.5, "CCSD(T)": 231.4}, "agreement": "The 5 values agree on its sign. They span 15 kJ/mol, or 6% of ωB97M-V's.", "its_parts_kJ_per_mol": {"ωB97M-V electronic energy": 247.0, "spin–orbit shift": 0.4, "PBE0-D3(BJ) zero-point energy": 0.3, "heating to 298 K": -1.4}, "PBE0-D3(BJ)_entropy_at_298_K_J_per_mol_K": -11, "ωB97M-V_Gibbs_energy_at_1_bar_kJ_per_mol": {"298 K": 250, "500 K": 252, "700 K": 255}, "D3(BJ)_dispersion's_part_of_PBE0's_value_kJ_per_mol": 0.1}, "saddle_in_PBE0-D3(BJ)": {"imaginary_wavenumber_cm⁻¹": 1050, "breaking": [{"bond": "Ta–H", "length_Å": 1.952, "order": 0.45}, {"bond": "Ta–N", "length_Å": 2.085, "order": 0.75}], "forming": [{"bond": "N–H", "length_Å": 1.258, "order": 0.47}], "moving_hydrogen's_intrinsic_charge_e": 0.1, "centre's_intrinsic_charge_e": 0.67, "atoms_Å": "Ta 0.000 0.000 0.000; C 2.781 2.852 0.127; C 2.815 1.433 -0.442; C 3.907 0.620 0.254; C 3.112 1.499 -1.941; N 1.549 0.799 -0.236; H 3.727 3.366 -0.058; H 1.974 3.421 -0.337; H 2.606 2.827 1.202; H 3.717 0.566 1.326; H 3.926 -0.398 -0.139; H 4.888 1.076 0.098; H 2.343 2.082 -2.452; H 4.080 1.972 -2.126; H 3.133 0.494 -2.367; H -1.089 0.627 -1.493; C 0.734 -1.668 -3.474; C -0.005 -0.400 -3.103; N -0.776 -0.534 -1.860; C -2.050 -1.221 -2.041; H 0.055 -2.511 -3.618; H 1.445 -1.930 -2.690; H 1.280 -1.519 -4.407; H 0.704 0.414 -2.952; H -0.688 -0.104 -3.909; H -2.594 -0.809 -2.897; H -1.893 -2.287 -2.202; H -2.672 -1.094 -1.153; C 0.996 1.284 3.151; C -0.196 0.359 3.187; N -0.593 -0.115 1.884; C -1.774 -0.947 1.964; H 1.251 1.611 4.161; H 0.781 2.163 2.542; H 1.862 0.782 2.718; H -1.049 0.878 3.651; H 0.021 -0.503 3.836; H -1.614 -1.820 2.610; H -2.645 -0.393 2.336; H -2.053 -1.348 0.977"}}, "rates": {"method": "Transition-state theory for this one path, with no tunnelling or recrossing. It's capped where the step or its reverse would outrun the collisions of hard spheres 5 Å across. It's the forward rate alone, in the high-pressure limit, so a small molecule at a reactor's pressure can be far slower, and a surface far faster. The rates aren't checked against measurements, and an error of 10 kJ/mol changes one 8-fold at 300 °C. The methods share their entropies, whose error can be tenfold too, and isn't in the spread.", "200 °C": {"log10_of_the_rate_per_s": {"ωB97M-V": -17.5, "PBE0-D3(BJ)": -17.6, "r²SCAN-D4": -18.3, "ωB97M(2)": -17.8, "CCSD(T)": -15.9}, "spread_across_methods_in_powers_of_ten": 2.4, "in_ωB97M-V": {"set_by": "the products' parting", "ΔH_kJ_per_mol": 333, "log10_of_the_prefactor_of_exp(−ΔH/RT)_per_s": 19.3}}, "300 °C": {"log10_of_the_rate_per_s": {"ωB97M-V": -11.1, "PBE0-D3(BJ)": -11.1, "r²SCAN-D4": -11.7, "ωB97M(2)": -11.3, "CCSD(T)": -9.7}, "spread_across_methods_in_powers_of_ten": 2.0, "in_ωB97M-V": {"set_by": "the products' parting", "ΔH_kJ_per_mol": 331, "log10_of_the_prefactor_of_exp(−ΔH/RT)_per_s": 19.1}}, "400 °C": {"log10_of_the_rate_per_s": {"ωB97M-V": -6.6, "PBE0-D3(BJ)": -6.6, "r²SCAN-D4": -7.1, "ωB97M(2)": -6.7, "CCSD(T)": -5.5}, "spread_across_methods_in_powers_of_ten": 1.6, "in_ωB97M-V": {"set_by": "the saddle", "ΔH_kJ_per_mol": 243, "log10_of_the_prefactor_of_exp(−ΔH/RT)_per_s": 12.2}}}, "species": [{"species": "Ta(NtBu)H(NEtMe)2", "name": "(tert-butylimido)bis(ethylmethylamido)hydridotantalum", "formula": "C10H26N3Ta", "spin": "singlet", "starts_relaxed": {"by the learned potential": 48, "by DFT, until clearly higher": 2}, "in_PBE0-D3(BJ)": {"bonds_to_the_centre": [{"ligand": "NtBu", "count": 1, "distances_Å": {"Ta–N": 1.76}, "bond_order": 2.1, "relaxed_force_constant_N_per_m": 758, "ligand's_intrinsic_charge_e": -0.38}, {"ligand": "H", "count": 1, "distances_Å": {"Ta–H": 1.798}, "bond_order": 0.77, "relaxed_force_constant_N_per_m": 180, "ligand's_intrinsic_charge_e": -0.34}, {"ligand": "NEtMe", "count": 2, "distances_Å": {"Ta–N": 1.982}, "bond_order": 1.0, "relaxed_force_constant_N_per_m": 341, "ligand's_intrinsic_charge_e": -0.28}], "angles_degrees": {"H–Ta–N": [105, 108], "N–Ta–N": [108, 109, 118]}, "centre's_charge_e": {"intrinsic": 1.26, "Bader": 2.42}, "dipole_moment_D": 2.88, "highest_filled_level_eV": -6.35, "orbital_gap_eV": 6.03, "zero_point_energy_kJ_per_mol": 928.3, "entropy_at_298_K_J_per_mol_K": 623, "strongest_harmonic_infrared_bands_[cm⁻¹,km/mol]": [[1349, 414], [1792, 238], [2998, 238], [3125, 138], [3132, 142]], "atoms_Å": "Ta 0.000 0.000 0.000; C 3.041 2.448 0.765; C 2.912 1.285 -0.218; C 3.949 0.211 0.111; C 3.125 1.791 -1.645; N 1.603 0.718 -0.109; H 4.029 2.909 0.695; H 2.286 3.206 0.551; H 2.895 2.099 1.788; H 3.794 -0.168 1.122; H 3.862 -0.625 -0.585; H 4.962 0.615 0.043; H 2.373 2.541 -1.894; H 4.116 2.237 -1.755; H 3.036 0.969 -2.357; H -1.121 1.255 -0.635; C 1.812 -3.159 -1.582; C 0.988 -2.002 -2.126; N -0.062 -1.557 -1.225; C -1.189 -2.466 -1.184; H 1.200 -4.042 -1.388; H 2.298 -2.869 -0.649; H 2.585 -3.446 -2.298; H 1.646 -1.156 -2.326; H 0.536 -2.288 -3.085; H -1.628 -2.586 -2.182; H -0.918 -3.461 -0.813; H -1.982 -2.084 -0.535; C -1.701 -2.339 2.620; C -1.735 -0.897 2.139; N -0.430 -0.303 1.903; C 0.336 -0.075 3.104; H -2.714 -2.728 2.736; H -1.201 -2.425 3.585; H -1.168 -2.970 1.906; H -2.290 -0.276 2.855; H -2.323 -0.840 1.210; H -0.231 0.536 3.819; H 0.609 -1.009 3.610; H 1.255 0.453 2.857"}}, {"species": "Ta(NtBu)(NEtMe)", "name": "(tert-butylimido)(ethylmethylamido)tantalum", "formula": "C7H17N2Ta", "spin": "singlet", "⟨S²⟩_in_ωB97M-V": 0.05, "spins_tried": ["singlet", "triplet"], "electronic_energies_of_other_low_spins_over_this_one_kJ_per_mol": {"triplet": {"ωB97M-V": 46.5, "PBE0-D3(BJ)": 31.0, "r²SCAN-D4": 24.0, "ωB97M(2)": 47.7}}, "starts_relaxed": {"by the learned potential": 66, "by DFT, until clearly higher": 6}, "in_PBE0-D3(BJ)": {"bonds_to_the_centre": [{"ligand": "NtBu", "count": 1, "distances_Å": {"Ta–N": 1.739}, "bond_order": 2.29, "relaxed_force_constant_N_per_m": 798, "ligand's_intrinsic_charge_e": -0.3}, {"ligand": "NEtMe", "count": 1, "distances_Å": {"Ta–N": 1.926}, "bond_order": 1.21, "relaxed_force_constant_N_per_m": 395, "ligand's_intrinsic_charge_e": -0.19}], "angles_degrees": {"N–Ta–N": [106]}, "centre's_charge_e": {"intrinsic": 0.49, "Bader": 1.28}, "dipole_moment_D": 2.5, "highest_filled_level_eV": -4.59, "orbital_gap_eV": 3.16, "zero_point_energy_kJ_per_mol": 620.7, "entropy_at_298_K_J_per_mol_K": 501, "strongest_harmonic_infrared_bands_[cm⁻¹,km/mol]": [[1344, 262], [3042, 118], [3051, 55], [3129, 110], [3136, 85]], "atoms_Å": "Ta 0.000 0.000 0.000; C 3.955 0.307 0.502; C 2.786 0.251 1.484; C 2.918 -0.980 2.380; C 2.761 1.520 2.335; N 1.563 0.159 0.746; H 3.971 -0.590 -0.118; H 4.904 0.379 1.039; H 3.858 1.175 -0.152; H 3.851 -0.943 2.947; H 2.910 -1.888 1.777; H 2.087 -1.030 3.086; H 1.927 1.493 3.038; H 3.689 1.620 2.902; H 2.642 2.399 1.699; C -1.243 -1.720 3.430; C -1.166 -0.308 2.874; N -1.264 -0.250 1.432; C -2.593 -0.467 0.891; H -0.434 -2.329 3.024; H -2.190 -2.204 3.184; H -1.153 -1.704 4.518; H -0.216 0.147 3.156; H -1.961 0.311 3.311; H -3.297 0.294 1.246; H -2.986 -1.459 1.131; H -2.583 -0.398 -0.210"}}, {"species": "HNEtMe", "name": "ethylmethylamine", "formula": "C3H9N", "smiles": "CCNC", "spin": "singlet"}], "run_times": ["search over shapes, conformers and spins, with the learned potential OrbMol-v2, 3 runs (13 to 40 atoms): 16 to 870 s each on 4 vCPUs (AMD EPYC).", "PBE0-D3(BJ) relaxations and vibrations, in the DFT code, 2 runs (27 to 40 atoms): 638 to 1,802 s each on 16 vCPUs (AMD EPYC).", "single points in four functionals, with PBE0's charges and bond orders, in the DFT code, 4 runs (27 to 40 atoms): 247 to 501 s each on 16 vCPUs (AMD EPYC).", "PBE0-D3(BJ) relaxations and vibrations, in the DFT code (13 atoms): 25 s on 4 vCPUs (AMD EPYC).", "single points in four functionals, with PBE0's charges and bond orders, in the DFT code (13 atoms): 39 s on 4 vCPUs (AMD EPYC).", "PBE0 single points without and with spin–orbit coupling, in the DFT code, 2 runs (40 atoms): 28 to 45 s each on 16 vCPUs (AMD EPYC).", "CCSD(T) in a triple-zeta basis, and MP2 in a quadruple-zeta one, in the DFT code, 3 runs (27 to 40 atoms): 51 to 164 s each on one H200.", "PBE0 single points without and with spin–orbit coupling, in the DFT code (27 atoms): 230 s on 8 vCPUs (AMD EPYC).", "PBE0 single points without and with spin–orbit coupling, in the DFT code (13 atoms): 6 s on 4 vCPUs (AMD EPYC).", "CCSD(T) in a triple-zeta basis, and MP2 in a quadruple-zeta one, in the DFT code (13 atoms): 26 s on 8 vCPUs (AMD EPYC).", "search for the saddle point, with the learned potential OrbMol-v2 (40 atoms): 1,718 s on 4 vCPUs (AMD EPYC).", "PBE0-D3(BJ) saddle search and vibrations, in the DFT code (40 atoms): 528 s on 16 vCPUs (AMD EPYC)."]}